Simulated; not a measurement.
{"formula": "RhGe", "space_group": "P2_13", "property": "Seebeck coefficient against doping and temperature", "of": {"carriers": "holes"}, "method": {"name": "Boltzmann equation at a constant relaxation time, on HSE06's bands with spin–orbit coupling, as our own script fitted them to its levels and r²SCAN's", "program": "The DFT code and BoltzTraP2 26.3.1", "known_error": "In our tests on five undoped semimetals at 300 K, it had the wrong sign in two, and missed the measured coefficients by 8 to 79 μV/K, while it gave another, Fe₂VAl, a false gap of about 1 eV. In later tests with the DFT code on ScAs and WSi₂, whose bands overlap by over 1 eV, it had the right signs, and missed their small coefficients by up to 7 μV/K. Our only test on a doped crystal whose bands overlap by over 0.1 eV in r²SCAN was Cu₃SbSe₄, which is really a semiconductor, and there it missed measured coefficients by up to 370 μV/K."}, "notes": ["BoltzTraP2 interpolated the bands from 700 k-points that symmetry leaves distinct, and misses further points near the edges by about 3 meV.", "Each mass is that of one parabolic band with as many holes and the same conductivity or Seebeck coefficient. Those are of the holes alone, and count the undoped crystal's own among them.", "While one sign of carrier conducts, the coefficient depends on how the relaxation time changes with energy, and not on its length. The second set of values has scattering in proportion to the density of states, which in doped crystals missed measurements by more, nearly always falling short, and sometimes had the wrong sign. Among undoped semimetals it had the measured sign in CoSi, NbP, NbAs, TaAs and ScAs, but on r²SCAN's bands not in Fe₂VAl.", "Doping only moves the Fermi level in the static crystal's bands, which is crude at 10²¹ per cm³. Phonon drag and polarons are left out, and whether the crystal can be so doped or so heated isn't calculated.", "The remaining notes are on the crystal's structure and ground state.", "A real form can lie above another if it is made at high pressure or temperature. DFT can also misrank two forms, as r²SCAN puts rutile above anatase, and hcp Co above bcc."], "caution": "Some of these results are doubtful; see the notes after them.", "structure": {"cell": {"a": 4.906}, "sites": [["Rh", "4a", 0.1172, 0.1172, 0.1172], ["Ge", "4a", 0.8337, 0.8337, 0.8337]], "relaxed_in": "r²SCAN", "starting_structure": "a calculated one from the Materials Project"}, "values": {"net_doping_per_cm3": [1e+18, 1e+19, 1e+20, 1e+21], "seebeck_coefficient_microvolt_per_K": {"300 K": [16, 17, 19, 38], "600 K": [31, 32, 36, 60], "900 K": [32, 32, 37, 65]}, "seebeck_coefficient_with_scattering_by_density_of_states_microvolt_per_K": {"300 K": [-9, -9, -12, -28], "600 K": [-24, -24, -25, -36], "900 K": [-34, -34, -34, -41]}, "conductivity_over_relaxation_time_1e18_per_ohm_m_s": {"300 K": [56, 56, 58, 85], "600 K": [59, 60, 61, 84], "900 K": [66, 66, 67, 84]}, "undoped_seebeck_coefficient_microvolt_per_K": {"300 K": 16, "600 K": 31, "900 K": 32}, "undoped_seebeck_coefficient_with_scattering_by_density_of_states_microvolt_per_K": {"300 K": -9, "600 K": -24, "900 K": -34}, "undoped_conductivity_over_relaxation_time_1e18_per_ohm_m_s": {"300 K": 55, "600 K": 59, "900 K": 66}, "undoped_carriers_of_each_sign_per_cm3": {"300 K": 3.4e+20, "600 K": 4.1e+20, "900 K": 5.4e+20}, "fermi_level_below_the_valence_band_top_eV": {"300 K": [0.18, 0.18, 0.19, 0.29], "600 K": [0.16, 0.16, 0.17, 0.27], "900 K": [0.13, 0.14, 0.15, 0.23]}, "conductivity_mass_in_electron_masses": {"300 K": [0.32, 0.32, 0.33, 0.44], "600 K": [0.38, 0.38, 0.39, 0.5], "900 K": [0.48, 0.48, 0.49, 0.59]}, "seebeck_mass_in_electron_masses": {"300 K": [1.0, 1.0, 1.1, 2.0], "600 K": [1.3, 1.3, 1.4, 1.9], "900 K": [1.6, 1.6, 1.7, 1.9]}, "highest_power_factor_over_relaxation_time_1e10_W_per_m_K2_s": {"300 K": 12, "600 K": 30, "900 K": 35}, "doping_at_that_power_factor_per_cm3": {"300 K": 1e+21, "600 K": 1e+21, "900 K": 1e+21}, "seebeck_coefficient_at_that_power_factor_microvolt_per_K": {"300 K": 38, "600 K": 60, "900 K": 65}, "overlap_of_these_bands_eV": 0.53}, "ground_state": {"method": "r²SCAN", "program": "dft", "energy_above_hull_meV_per_atom": 66, "magnetic_order": "none"}, "notes_on_the_results": {"notes": ["The bands are r²SCAN's, corrected by a fit to HSE06's own levels at 36 k-points. Near the edges the fit misses a point that is left out of it by about 3 meV, on average.", "The bands have an overlap of 0.53 eV, against an overlap of 0.49 eV in r²SCAN with spin–orbit coupling. A narrow gap or an overlap can change much with the method, and these results with it. HSE06 was made self-consistent on a thin k-mesh, which can widen a narrow gap by about 0.05 eV.", "Within 0.3 eV of their top, the valence bands have maxima at M (3 valleys, shared by 2 bands), at a point near k = (0.17, 0.17, 0.17) (8 valleys, in one spin–orbit branch, 0.23 eV lower) and at a point near k = (0.15, 0.15, 0.15) (8 valleys, in one spin–orbit branch, 0.27 eV lower). Here k is in the reciprocal axes of the conventional cell. Valleys with a barrier of under 15 meV between them count as one. Where the coupling parts the spins, a valley that is named for a point may lie beside it.", "If the real crystal has a gap, even HSE06 may leave it too narrow or closed, since the structure was relaxed without one, which can move the bonds that set it.", "The undoped crystal's own electrons and holes change the coefficient by 10 μV/K or more up to 10²¹ per cm³ at 300 K, up to 10²¹ at 600 K and up to 10²¹ at 900 K, and the second set's often at heavier doping and lower temperature too. Those values hang on the overlap, and on giving electrons and holes the same relaxation time.", "The undoped values hang on the overlap, and the coefficient above all on the assumption that electrons and holes have the same relaxation time. At 300, 600 and 900 K the two sets disagree even in its sign, so the bands alone don't settle it.", "The highest power factor is sought among the dopings of 10¹⁷ to 10²¹ per cm³ that give the coefficient the carriers' own sign, and leave the Fermi level within 0.5 eV of the overlap. At 300, 600 and 900 K it is still rising at one of those limits. At 300, 600 and 900 K its coefficient is under 100 μV/K in size, so the carriers' own conduction of heat would leave a poor thermoelectric.", "The remaining notes are on the crystal's structure and ground state.", "The crystal lies 66 meV per atom above another structure of this formula, a measured one (COD 9008941) in space group Pnma."]}, "run_times": {"this_property": ["r²SCAN+SOC single point with band energies, 12 runs (8 atoms, 432 k-points): from 7 s (bands at 4 k-points) to 33 s (bands at 120 k-points) on 16 vCPUs, summing to 3.7 min.", "Gaussian-process model of a hybrid's correction to the bands, 3 runs: 4 to 5 s each on 4 vCPUs (Intel Xeon), summing to 14 s.", "HSE06+SOC single point with band energies, 2 runs (8 atoms, 32 k-points, light settings): 63 s (bands at 12 k-points) and 69 s (bands at 18 k-points) on 16 vCPUs (AMD EPYC).", "BoltzTraP2, band interpolation and Boltzmann transport (8 atoms, 18 bands, 700 irreducible k-points): 33 s on 4 vCPUs (Intel Xeon).", "BoltzTraP2, band interpolation and search for valleys (8 atoms, 18 bands, 700 irreducible k-points): 27 s on 4 vCPUs (Intel Xeon).", "Together these used 1.7 vCPU-hours."]}}